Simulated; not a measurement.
{"formula": "TlYIn2Cl6", "space_group": "P2_1/c", "property": "Bader charges", "method": {"name": "r²SCAN+rVV10, with Bader's analysis of the density", "program": "our DFT code", "known_error": "In our tests on over 100 crystals, our DFT code's and VASP's mean charges of an element differed by 0.01 e in the median, and by about 0.3 e at most, in perchlorates, where our DFT code's match a calculation with all the electrons."}, "notes": ["A Bader charge is not an oxidation state: in a salt it's usually smaller, and in an alloy it also counts how the atoms share the space.", "Our own script averages the atoms' charges, and gives any maximum of the density on a bond between two like atoms of a non-metal or metalloid to those atoms.", "The values leave out spin–orbit coupling.", "The remaining notes are on the crystal's structure and ground state.", "The gap of a halide in r²SCAN+rVV10 is typically 25 to 35% too narrow, by our tests.", "With spin–orbit coupling a gap in r²SCAN+rVV10 is usually too narrow, so it needn't be nearer the real one than the gap without."], "structure": {"cell": {"a": 6.963, "b": 8.447, "c": 11.717, "beta": 119.05}, "sites": [["Tl", "2a", 0, 0, 0], ["Y", "2d", 0.5, 0, 0.5], ["In", "4e", 0.1961, 0.0798, 0.7405], ["Cl", "4e", 0.1429, 0.151, 0.4656], ["Cl", "4e", 0.2677, 0.7391, 0.4137], ["Cl", "4e", 0.4225, 0.0788, 0.2635]], "relaxed_in": "r²SCAN+rVV10", "starting_structure": "a calculated one from the Alexandria database"}, "values": {"mean_charges_e": {"Tl": 0.76, "Y": 2.17, "In": 0.81, "Cl": -0.76}, "mean_basin_volumes_Å3": {"Tl": 32.0, "Y": 13.8, "In": 30.0, "Cl": 32.3}}, "ground_state": {"method": "r²SCAN+rVV10", "program": "our DFT code", "energy_above_hull_meV_per_atom": 37, "magnetic_order": "none"}, "run_times": {"this_property": ["Our DFT code, r²SCAN+rVV10 single point with Bader charges (20 atoms, 72 k-points): 34 s on 16 vCPUs (Intel Xeon)."]}}